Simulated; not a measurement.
{"series": "Core levels of the products of the adsorption of the compounds MCl3 on bare RuAl(110)", "what_changes": "the central atom M", "about": "These values are gathered from the members' own records, and the series may have further members that aren't given here. A pair of members is compared in the methods that have both. The methods disagree on it if two put it in opposite orders, each by more than any stated margin, and it's otherwise too close to tell if one is within that margin. Signs are counted likewise. A percentage is null where the mean size is within the margin. Agreement between methods doesn't show that they're right.", "quantities": [{"quantity": "shift of the named atom's line from the free molecule's, in eV", "methods_and_checks": ["Plane-wave PAW DFT in VASP 6.6.1, as the difference of total energies with and without a core hole, corrected on a surface for the hole's periodic images. Each functional takes the same structure, which r²SCAN+rVV10 in our DFT code relaxed, mostly from a learned potential's proposal. Each element's binding energies are tied to one measured line, so the functionals' agreement on their size shows little, and it's their changes between members that test them. The runs have a frozen core, and on our test molecules r²SCAN's 2p shifts of Al, Si, P and S were on average 6 to 7% larger than all-electron PySCF's, by up to 0.6 eV, and some metals' were off by as large a share or more. A small shift whose initial- and final-state parts nearly cancel can be off by a larger one. A member with unlike atoms of an element gives the sort that its note names. Unless the quantity names an element, that atom can be of another element from one member to the next, as the one that binds comes first. Outside metals each face has its own zero, its vacuum level, so a change of binding energy between faces includes that of their potentials, and spectra wouldn't show it as it stands. Members can differ in their site and coverage, and their own records have the known errors."], "members": [{"member": "BCl3", "note": "1s of B in BCl2, bonded to 2 Cl, and to 2 Ru of the surface; counted from free BCl3's B bonded to 3 Cl; its sort is unchecked against measurements", "r²SCAN": -4.66, "RPBE": -4.54, "PBEsol": -4.34}, {"member": "AlCl3", "note": "2p3/2 of Al in AlCl2, bonded to 2 Cl, and to 2 Ru of the surface; counted from free AlCl3's Al bonded to 3 Cl; its sort is unchecked against measurements", "r²SCAN": -4.55, "RPBE": -4.49, "PBEsol": -4.32}, {"member": "PCl3", "note": "2p3/2 of P, bonded to 2 Ru and 2 Al of the surface; counted from free PCl3's P bonded to 3 Cl; its sort is unchecked against measurements", "r²SCAN": -6.6, "RPBE": -6.45, "PBEsol": -6.21}, {"member": "InCl3", "note": "3d5/2 of In in ClIn, bonded to Cl, and to 2 Ru of the surface; counted from free InCl3's In bonded to 3 Cl; its sort is unchecked against measurements", "r²SCAN": -4.75, "RPBE": -4.64, "PBEsol": -4.51}], "agreement": {"margin": 0.1, "all methods": {"on_each_member's_sign": {"agree": 4, "disagree": 0}, "on_each_pair's_order": {"agree": 4, "disagree": 0, "too_close_to_tell": 2}}, "RPBE against r²SCAN": {"on_each_member's_sign": {"agree": 4, "disagree": 0}, "on_each_pair's_order": {"agree": 4, "disagree": 0, "too_close_to_tell": 2}, "mean_difference": 0.11, "mean_absolute_difference_as_percent_of_the_mean_size": 2.1, "mean_absolute_difference_in_changes_between_members_as_percent_of_their_mean_size": 4.5}, "PBEsol against r²SCAN": {"on_each_member's_sign": {"agree": 4, "disagree": 0}, "on_each_pair's_order": {"agree": 4, "disagree": 0, "too_close_to_tell": 2}, "mean_difference": 0.295, "mean_absolute_difference_as_percent_of_the_mean_size": 5.7, "mean_absolute_difference_in_changes_between_members_as_percent_of_their_mean_size": 9.0}}}, {"quantity": "Cl 2p3/2 binding energy from the Fermi level, in eV", "methods_and_checks": ["Plane-wave PAW DFT in VASP 6.6.1, as the difference of total energies with and without a core hole, corrected on a surface for the hole's periodic images. Each functional takes the same structure, which r²SCAN+rVV10 in our DFT code relaxed, mostly from a learned potential's proposal. Each element's binding energies are tied to one measured line, so the functionals' agreement on their size shows little, and it's their changes between members that test them. The runs have a frozen core, and on our test molecules r²SCAN's 2p shifts of Al, Si, P and S were on average 6 to 7% larger than all-electron PySCF's, by up to 0.6 eV, and some metals' were off by as large a share or more. A small shift whose initial- and final-state parts nearly cancel can be off by a larger one. A member with unlike atoms of an element gives the sort that its note names. Unless the quantity names an element, that atom can be of another element from one member to the next, as the one that binds comes first. Outside metals each face has its own zero, its vacuum level, so a change of binding energy between faces includes that of their potentials, and spectra wouldn't show it as it stands. Members can differ in their site and coverage, and their own records have the known errors."], "members": [{"member": "BCl3", "note": "2p3/2 of Cl, bonded to Al and 2 Ru of the surface; its sort is unchecked against measurements", "r²SCAN": 198.86, "RPBE": 198.91, "PBEsol": 198.98}, {"member": "AlCl3", "note": "2p3/2 of Cl, bonded to Al and 2 Ru of the surface; its sort is unchecked against measurements", "r²SCAN": 198.84, "RPBE": 198.89, "PBEsol": 198.96}, {"member": "PCl3", "note": "2p3/2 of Cl, bonded to 2 Al and 2 Ru of the surface; its sort is unchecked against measurements", "r²SCAN": 198.95, "RPBE": 198.96, "PBEsol": 199.0}, {"member": "GaCl3", "note": "2p3/2 of Cl, bonded to Al and 2 Ru of the surface; its sort is unchecked against measurements", "r²SCAN": 198.87, "RPBE": 198.92, "PBEsol": 198.98}, {"member": "InCl3", "note": "2p3/2 of Cl, bonded to Al and 2 Ru of the surface; its sort is unchecked against measurements", "r²SCAN": 198.81, "RPBE": 198.87, "PBEsol": 198.93}], "agreement": {"margin": 0.1, "all methods": {"on_each_member's_sign": {"agree": 5, "disagree": 0}, "on_each_pair's_order": {"agree": 0, "disagree": 0, "too_close_to_tell": 10}}, "RPBE against r²SCAN": {"on_each_member's_sign": {"agree": 5, "disagree": 0}, "on_each_pair's_order": {"agree": 0, "disagree": 0, "too_close_to_tell": 10}, "mean_difference": 0.044, "mean_absolute_difference_as_percent_of_the_mean_size": 0.0, "mean_absolute_difference_in_changes_between_members_as_percent_of_their_mean_size": null}, "PBEsol against r²SCAN": {"on_each_member's_sign": {"agree": 5, "disagree": 0}, "on_each_pair's_order": {"agree": 0, "disagree": 0, "too_close_to_tell": 10}, "mean_difference": 0.104, "mean_absolute_difference_as_percent_of_the_mean_size": 0.1, "mean_absolute_difference_in_changes_between_members_as_percent_of_their_mean_size": null}}}, {"quantity": "shift from the substrate's own line, of a surface atom that the species has changed, in eV", "methods_and_checks": ["Plane-wave PAW DFT in VASP 6.6.1, as the difference of total energies with and without a core hole, corrected on a surface for the hole's periodic images. Each functional takes the same structure, which r²SCAN+rVV10 in our DFT code relaxed, mostly from a learned potential's proposal. Each element's binding energies are tied to one measured line, so the functionals' agreement on their size shows little, and it's their changes between members that test them. The runs have a frozen core, and on our test molecules r²SCAN's 2p shifts of Al, Si, P and S were on average 6 to 7% larger than all-electron PySCF's, by up to 0.6 eV, and some metals' were off by as large a share or more. A small shift whose initial- and final-state parts nearly cancel can be off by a larger one. A member with unlike atoms of an element gives the sort that its note names. Unless the quantity names an element, that atom can be of another element from one member to the next, as the one that binds comes first. Outside metals each face has its own zero, its vacuum level, so a change of binding energy between faces includes that of their potentials, and spectra wouldn't show it as it stands. Members can differ in their site and coverage, and their own records have the known errors."], "members": [{"member": "BCl3", "note": "3d5/2 of surface Ru bonded to 6 Al and 4 Ru, and to B and Cl of the species; its sort is unchecked against measurements", "r²SCAN": 0.26, "RPBE": 0.25, "PBEsol": 0.25}, {"member": "AlCl3", "note": "3d5/2 of surface Ru bonded to 6 Al and 4 Ru, and to Al of the species; its sort is unchecked against measurements", "r²SCAN": 0.06, "RPBE": 0.05, "PBEsol": 0.04}, {"member": "PCl3", "note": "3d5/2 of surface Ru bonded to 6 Al and 4 Ru, and to P of the species; its sort is unchecked against measurements", "r²SCAN": 0.36, "RPBE": 0.33, "PBEsol": 0.32}, {"member": "GaCl3", "note": "3d5/2 of surface Ru bonded to 6 Al and 4 Ru, and to Ga of the species; its sort is unchecked against measurements", "r²SCAN": 0.01, "RPBE": 0.0, "PBEsol": 0.0}, {"member": "InCl3", "note": "3d5/2 of surface Ru bonded to 6 Al and 4 Ru, and to Cl and In of the species; its sort is unchecked against measurements", "r²SCAN": 0.13, "RPBE": 0.12, "PBEsol": 0.14}], "agreement": {"margin": 0.1, "all methods": {"on_each_member's_sign": {"agree": 3, "disagree": 0, "too_close_to_tell": 2}, "on_each_pair's_order": {"agree": 7, "disagree": 0, "too_close_to_tell": 3}}, "RPBE against r²SCAN": {"on_each_member's_sign": {"agree": 3, "disagree": 0, "too_close_to_tell": 2}, "on_each_pair's_order": {"agree": 7, "disagree": 0, "too_close_to_tell": 3}, "mean_difference": -0.014, "mean_absolute_difference_as_percent_of_the_mean_size": 8.5, "mean_absolute_difference_in_changes_between_members_as_percent_of_their_mean_size": 4.4}, "PBEsol against r²SCAN": {"on_each_member's_sign": {"agree": 3, "disagree": 0, "too_close_to_tell": 2}, "on_each_pair's_order": {"agree": 7, "disagree": 0, "too_close_to_tell": 3}, "mean_difference": -0.014, "mean_absolute_difference_as_percent_of_the_mean_size": 11.0, "mean_absolute_difference_in_changes_between_members_as_percent_of_their_mean_size": 12.2}}}]}